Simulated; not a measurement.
{"formula": "La4NiPt2", "space_group": "C2/m", "property": "optical response and colour of a metal", "method": {"name": "r²SCAN", "program": "dft", "known_error": "In our tests on 21 metals, its reflectance near 633 nm missed the measured one by 4 percentage points in the median, but by 19 to 28 in copper, TiN and AuAl₂, and in an earlier test by 38 in VN."}, "notes": ["The spectrum is that of independent particles, without local fields or spin–orbit coupling. The free electrons' damping isn't calculated, but taken as 0.1 eV. The transitions between bands are smeared by 0.1 eV, and their lifetimes, which would smooth peaks and dips, are left out.", "A reflectance is a flat surface's at normal incidence, and the colour is that of its mirror reflection in daylight. They and ε are means over polarisations. The film is free-standing and has that mean ε, and the sunlight is AM1.5G. The sphere is far smaller than the wavelength, and a value for a range is a mean over photon energy.", "r²SCAN misplaces the f levels of La, so the transitions from or to them are unreliable.", "The lowest plasmon is taken as the first energy at which ε₁ rises through zero with an ε₂ under 2, or under 5 if that zero is sharp. The strongest peak of energy loss can lie far higher. Over 8 eV ε₁ often grazes zero, so the plasmon can be many eV wide, and another zero could have counted. Its energy hasn't been tested against measurement."], "values": {"unscreened_plasma_energy_of_free_electrons_eV": 2.92, "least_unscreened_plasma_energy_over_polarisations_eV": 2.52, "polarisation_of_plasmon_and_onset": "in the direction in which the crystal conducts best", "lowest_plasmon_eV": 11.13, "interband_onset_eV": null, "reflectance_percent": {"450 nm": 46, "550 nm": 51, "633 nm": 51, "650 nm": 52}, "permittivity_at_633_nm": {"ε1": -0.93, "ε2": 16}, "interband_ε2": {"0.5 eV": 61, "0.75 eV": 50, "1 eV": 35, "1.25 eV": 26, "1.5 eV": 20, "2 eV": 16, "3 eV": 9.2, "5 eV": 7.9}, "plasmonic_quality_−ε1/ε2_at_633_nm": 0.06, "colour_CIELAB": {"L*": 77, "a*": -2, "b*": 5, "C*": 5}, "sunlight_absorbed_by_an_opaque_piece_percent": 44, "daylight_through_a_10_nm_film_percent": 29, "width_of_hyperbolic_range_eV": 0.0, "absorption_of_a_small_sphere_in_water_um2_per_um3": {"400 to 700 nm": 21, "700 to 1350 nm": 6.3}, "mean_interband_ε2_from_800_to_2500_nm": 37}, "structure": {"cell": {"a": 14.501, "b": 4.371, "c": 7.396, "beta": 120.95}, "sites": [["La", "4i", 0.1466, 0, 0.7767], ["La", "4i", 0.397, 0, 0.7028], ["Ni", "2a", 0, 0, 0], ["Pt", "4i", 0.2166, 0, 0.2246]], "relaxed_in": "r²SCAN", "starting_structure": "a calculated one from the Alexandria database"}, "ground_state": {"method": "r²SCAN", "program": "dft", "energy_above_hull_meV_per_atom": 57, "magnetic_order": "none"}, "notes_on_the_results": {"notes": ["The free electrons' plasma energy is 2.92 eV (3.2 at 4° from a, 3.0 along b and 2.5 nearly perpendicular to the ab plane). The plasmon is given for light polarised in the direction in which the crystal conducts best. That polarisation's ε₁ first rises through zero at 3.30 eV, but with an ε₂ of 7.5 that is too damped to count as a plasmon. The lowest zero that is sharp, or has little loss, is the plasmon at 11.13 eV.", "Up to 8 eV, the mean ε₂ of the transitions between bands has a local peak of 10 at 4.2 eV. For light polarised in the direction in which the crystal conducts best, the ε₂ of the transitions between bands is already over 1 at 0.3 eV, the lowest energy that is looked at, so no onset is given. A clear window, in which it stays under 1 just above the plasmon, is looked for only where the plasmon lies under 5 eV.", "At 633 nm, depending on the polarisation, the reflectance runs from 49 to 53%, a contrast of 4 points.", "The absorption of a small sphere of it in water has no strong, clear peak between 0.5 and 5 eV, but rises to 69 μm² per μm³ by 5 eV. The sphere's plasmon needs ε₁ near −3.5 and a small ε₂.", "From 2.82 eV to 4.44 eV, ε₁ is negative for one polarisation and positive for another, and that is the widest of several such stretches. But to count as hyperbolic it has to be larger in size than ε₂ in both, and no such range is 0.05 eV wide. Within that stretch it comes nearest at 3.35 eV, where ε is −3.1 + 7.5i at 43° from a and 2.9 + 7.0i at 12° from c."]}, "run_times": {"this_property": ["r²SCAN single point with independent-particle optics (7 atoms, 288 k-points, 144-point k-mesh for the optics, 168 bands, k·p interpolation between the k-points): 2.5 min on 4 vCPUs (AMD EPYC)."]}}